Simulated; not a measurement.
{"formula": "Co3Ni12Rh", "space_group": "P4/mmm", "property": "magnetic ground state among collinear orders", "method": {"name": "r²SCAN", "program": "dft", "known_error": "On metals of V to Ni other than oxides and halides in our tests, it told rightly whether a magnet has a net moment or is an antiferromagnet in 82 of 96, made strong magnets' net moments 14% too large on average, and gave moments to 13 of 22 that have no magnetic order. Its competing phases and elements may have used any of our builds. Put on one zero, their energies agreed within 0.13 meV per atom in nine of ten, but about one magnetic run in fifty ended in another state."}, "notes": ["The moments are spins alone, and a site's is that within a sphere whose radius is about 0.4 of its atom's shortest bond.", "A label such as Co1 counts that element's sites, in the structure's order.", "Moments that are too large can reverse the polarisation's sign, as they do in iron.", "r²SCAN puts the magnetic metals Cr, Fe and Co too low in energy beside many of their compounds, so one that has been made can seem unstable, most of all where that element is among its competing phases.", "In our tests r²SCAN made most magnetic metals' net moments too large, a few by over half. A weak moment can be several times too large, and even a large one may not be real."], "caution": "Some of these results are doubtful; see the notes after them.", "structure": {"cell": {"a": 3.553, "c": 13.769}, "sites": [["Co", "1a", 0, 0, 0], ["Co", "2g", 0, 0, 0.2456], ["Ni", "1c", 0.5, 0.5, 0], ["Ni", "1d", 0.5, 0.5, 0.5], ["Ni", "2h", 0.5, 0.5, 0.2459], ["Ni", "4i", 0, 0.5, 0.1229], ["Ni", "4i", 0, 0.5, 0.368], ["Rh", "1b", 0, 0, 0.5]], "relaxed_in": "r²SCAN", "starting_structure": "a calculated one from the Alexandria database"}, "values": {"magnetic_order": "ferromagnetic", "kind_of_order_is_decided_in_this_method": true, "net_moment_μB_per_formula_unit": 15.79, "magnetisation_T": 1.06, "site_moments_μB": {"Co1": 2.07, "Co2": 2.05, "Ni1": 0.69, "Ni2": 0.9, "Ni3": 0.77, "Ni4": 0.84, "Ni5": 0.88, "Rh": 0.77}, "spin_polarisation_at_fermi_level_percent": -71, "list_of_orders": [{"order": "parallel spins", "energy_meV_per_magnetic_atom": 0}, {"order": "spins opposed in none of the Ni3–Ni5 pairs at 2.45 Å, none of the Co2–Ni4 pairs at 2.45 Å, none of the Co1–Ni4 pairs at 2.45 Å and all of the Ni5–Ni5 pairs at 3.63 Å (0.8 μB on only 11/12 of the Ni and no moment on Rh)", "energy_meV_per_magnetic_atom": 20}, {"order": "spins opposed in none of the Ni3–Ni5 pairs at 2.45 Å, none of the Co2–Ni4 pairs at 2.45 Å, all of the Co1–Ni4 pairs at 2.45 Å, none of the Ni2–Rh pairs at 2.51 Å and none of the Ni5–Ni5 pairs at 3.63 Å (0.6 to 0.9 μB on only 11/12 of the Ni)", "energy_meV_per_magnetic_atom": 43}]}, "ground_state": {"method": "r²SCAN", "program": "dft", "energy_above_hull_meV_per_atom": 23}, "notes_on_the_results": {"notes": ["By their coarse meshes of k-points, the list's energies can be several meV off.", "The polarisation is averaged over about 0.1 eV, and is negative since it favours the minority spin.", "This is the lowest state found from 51 collinear starts. The list's distances and energies, per Co or Ni atom, are from rougher runs with fewer k-points, on the structure relaxed from parallel spins. With the two compared states relaxed and with the full k-points, the best other state lies 18.6 meV per Co or Ni atom higher. The list leaves out further states, from +52 up.", "The ground state leaves out spin–orbit coupling, which is strong on Rh, and can change or remove the moments, and with them the order and any gap."]}}